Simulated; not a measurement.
{"formula": "C13H12N2O", "space_group": "P-1", "property": "Bader charges", "method": {"name": "r²SCAN+rVV10, with Bader's analysis of the density", "program": "our DFT code", "known_error": "In our tests on over 100 crystals, our DFT code's and VASP's mean charges of an element differed by 0.01 e in the median, and by about 0.3 e at most, in perchlorates, where our DFT code's match a calculation with all the electrons."}, "notes": ["Sites are numbered by element in the order of the structure's list, and are given only where an element's atoms differ by 0.05 e or more.", "A Bader charge is not an oxidation state: in a salt it's usually smaller, and in an alloy it also counts how the atoms share the space.", "Our own script averages the atoms' charges, and gives any maximum of the density on a bond between two like atoms of a non-metal or metalloid to those atoms.", "The remaining notes are on the crystal's structure and ground state.", "In a crystal of molecules, the gap in r²SCAN+rVV10 was typically 35 to 45% narrower than by G₀W₀ in our tests."], "values": {"mean_charges_e": {"C": 0.21, "H": 0.1, "O": -1.22, "N": -1.32}, "charges_of_unlike_sites_e": {"C1": -0.04, "C2": 0.55, "C3": 0.99, "C4": -0.04, "C5": -0.05, "C6": -0.06, "C7": -0.01, "C8": -0.03, "C9": -0.04, "C10": -0.01, "C11": -0.04, "C12": -0.04, "C13": 1.51, "H1": 0.05, "H2": 0.09, "H3": 0.05, "H4": 0.5, "H5": 0.02, "H6": 0.08, "H7": 0.03, "H8": 0.1, "H9": 0.06, "H10": 0.06, "H11": 0.12, "H12": 0.02}, "mean_basin_volumes_Å3": {"C": 9.9, "H": 6.0, "O": 17.0, "N": 14.0}}, "structure": {"cell": {"a": 5.826, "b": 7.543, "c": 12.076, "alpha": 97.41, "beta": 93.25, "gamma": 109.04}, "sites": [["C", "2i", 0.0443, 0.0153, 0.2054], ["C", "2i", 0.1399, 0.8734, 0.1721], ["C", "2i", 0.1673, 0.2692, 0.9708], ["C", "2i", 0.1736, 0.9925, 0.852], ["C", "2i", 0.1754, 0.6136, 0.4053], ["C", "2i", 0.1811, 0.5255, 0.2977], ["C", "2i", 0.2841, 0.1371, 0.9408], ["C", "2i", 0.3792, 0.8072, 0.5917], ["C", "2i", 0.3796, 0.353, 0.6747], ["C", "2i", 0.3892, 0.7182, 0.4747], ["C", "2i", 0.3876, 0.2644, 0.568], ["C", "2i", 0.4052, 0.5402, 0.2573], ["C", "2i", 0.4227, 0.4284, 0.1493], ["H", "2i", 0.001, 0.5998, 0.4368], ["H", "2i", 0.0112, 0.4449, 0.2459], ["H", "2i", 0.1382, 0.1282, 0.2741], ["H", "2i", 0.1481, 0.5009, 0.074], ["H", "2i", 0.2079, 0.8348, 0.6003], ["H", "2i", 0.2071, 0.3401, 0.7078], ["H", "2i", 0.2187, 0.1794, 0.5165], ["H", "2i", 0.2573, 0.8856, 0.8293], ["H", "2i", 0.3074, 0.8711, 0.2152], ["H", "2i", 0.3933, 0.7142, 0.6525], ["H", "2i", 0.4538, 0.1493, 0.9873], ["H", "2i", 0.4712, 0.0585, 0.3843], ["O", "2i", 0.4172, 0.6444, 0.8588], ["N", "2i", 0.0371, 0.7325, 0.0868], ["N", "2i", 0.2444, 0.4083, 0.0653]], "relaxed_in": "r²SCAN+rVV10", "starting_structure": "a measured one from the Crystallography Open Database"}, "ground_state": {"method": "r²SCAN+rVV10", "program": "our DFT code", "energy_above_hull_meV_per_atom": 161, "magnetic_order": "none"}, "notes_on_the_results": {"notes": ["The remaining notes are on the crystal's structure and ground state.", "Its volume ends 6% smaller than in the measured structure from which it began. The calculation leaves out thermal and zero-point expansion."]}, "run_times": {"this_property": ["Our DFT code, r²SCAN+rVV10 single point with Bader charges (56 atoms, 100 k-points): 35 s on 16 vCPUs (AMD EPYC)."]}}